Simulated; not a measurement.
{"series": "A free film of polar orthorhombic (Pca2₁) Hf0.5Zr0.5O2 with (110) faces, 8 layers of cations thick, at its crystal's own lattice, with n × (O added as a peroxide) on each face of the cell", "what_changes": "the number n", "about": "These values are gathered from the members' own records, and the series may have further members that aren't given here. A pair of members is compared in the methods that have both. The methods disagree on it if two put it in opposite orders, each by more than any stated margin, and it's otherwise too close to tell if one is within that margin. Signs are counted likewise. A percentage is null where the mean size is within the margin. Agreement between methods doesn't show that they're right.", "quantities": [{"quantity": "the mean surface energy of its two faces, against free O2 at 0 K, in J/m²", "methods_and_checks": ["Single points, in VASP unless another code is named, on r²SCAN+rVV10 structures that the learned potential PET-MAD searched, at 0 K with static nuclei. One-shot HSE06 is HSE06's energy and levels on r²SCAN+rVV10's orbitals, without self-consistency. It hasn't been checked against measurements. A search with twice the effort, from another seed, found a lower form, by over 0.02 J/m², in 3 of 34 films with an ending or moved ions that keep their phase. The largest gain was 0.09 J/m², or 8% of their mean surface energy. The records give the forms so found, but a film with no such start may have missed as much."], "members": [{"member": "n = 1", "note": "Its peroxide takes another site than in the like films of HfO2 and ZrO2. The two nearly tie, but give other stresses and levels.", "r²SCAN+rVV10": 1.949, "r²SCAN": 1.743, "PBEsol": 1.571, "LDA": 1.655, "one-shot HSE06": 1.651, "HSE06": 1.641}, {"member": "n = 3", "r²SCAN+rVV10": 2.497, "r²SCAN": 2.379, "PBEsol": 2.061, "LDA": 1.9, "one-shot HSE06": 2.405}], "agreement": {"margin": 0.02, "all methods": {"on_each_member's_sign": {"agree": 2, "disagree": 0}, "on_each_pair's_order": {"agree": 1, "disagree": 0}}, "r²SCAN against r²SCAN+rVV10": {"on_each_member's_sign": {"agree": 2, "disagree": 0}, "on_each_pair's_order": {"agree": 1, "disagree": 0}, "mean_difference": -0.162, "mean_absolute_difference_as_percent_of_the_mean_size": 7.3, "mean_absolute_difference_in_changes_between_members_as_percent_of_their_mean_size": 16.1}, "PBEsol against r²SCAN+rVV10": {"on_each_member's_sign": {"agree": 2, "disagree": 0}, "on_each_pair's_order": {"agree": 1, "disagree": 0}, "mean_difference": -0.407, "mean_absolute_difference_as_percent_of_the_mean_size": 18.3, "mean_absolute_difference_in_changes_between_members_as_percent_of_their_mean_size": 10.6}, "LDA against r²SCAN+rVV10": {"on_each_member's_sign": {"agree": 2, "disagree": 0}, "on_each_pair's_order": {"agree": 1, "disagree": 0}, "mean_difference": -0.446, "mean_absolute_difference_as_percent_of_the_mean_size": 20.0, "mean_absolute_difference_in_changes_between_members_as_percent_of_their_mean_size": 55.3}, "one-shot HSE06 against r²SCAN+rVV10": {"on_each_member's_sign": {"agree": 2, "disagree": 0}, "on_each_pair's_order": {"agree": 1, "disagree": 0}, "mean_difference": -0.195, "mean_absolute_difference_as_percent_of_the_mean_size": 8.8, "mean_absolute_difference_in_changes_between_members_as_percent_of_their_mean_size": 37.6}}}, {"quantity": "the film's energy over the compound's usual crystal, against free O2 at 0 K, in meV per cation", "methods_and_checks": ["Single points, in VASP unless another code is named, on r²SCAN+rVV10 structures that the learned potential PET-MAD searched, at 0 K with static nuclei. One-shot HSE06 is HSE06's energy and levels on r²SCAN+rVV10's orbitals, without self-consistency. It hasn't been checked against measurements. A search with twice the effort, from another seed, found a lower form, by over 0.02 J/m², in 3 of 34 films with an ending or moved ions that keep their phase. The largest gain was 0.09 J/m², or 8% of their mean surface energy. The records give the forms so found, but a film with no such start may have missed as much."], "members": [{"member": "n = 1", "note": "Its peroxide takes another site than in the like films of HfO2 and ZrO2. The two nearly tie, but give other stresses and levels.", "r²SCAN+rVV10": 599.2, "r²SCAN": 555.9, "PBEsol": 507.0, "LDA": 519.2, "one-shot HSE06": 541.0, "HSE06": 538.5}, {"member": "n = 3", "r²SCAN+rVV10": 756.5, "r²SCAN": 738.6, "PBEsol": 647.7, "LDA": 589.7, "one-shot HSE06": 757.3}], "agreement": {"margin": 3.0, "all methods": {"on_each_member's_sign": {"agree": 2, "disagree": 0}, "on_each_pair's_order": {"agree": 1, "disagree": 0}}, "r²SCAN against r²SCAN+rVV10": {"on_each_member's_sign": {"agree": 2, "disagree": 0}, "on_each_pair's_order": {"agree": 1, "disagree": 0}, "mean_difference": -30.6, "mean_absolute_difference_as_percent_of_the_mean_size": 4.5, "mean_absolute_difference_in_changes_between_members_as_percent_of_their_mean_size": 16.1}, "PBEsol against r²SCAN+rVV10": {"on_each_member's_sign": {"agree": 2, "disagree": 0}, "on_each_pair's_order": {"agree": 1, "disagree": 0}, "mean_difference": -100.0, "mean_absolute_difference_as_percent_of_the_mean_size": 14.8, "mean_absolute_difference_in_changes_between_members_as_percent_of_their_mean_size": 10.6}, "LDA against r²SCAN+rVV10": {"on_each_member's_sign": {"agree": 2, "disagree": 0}, "on_each_pair's_order": {"agree": 1, "disagree": 0}, "mean_difference": -123.0, "mean_absolute_difference_as_percent_of_the_mean_size": 18.2, "mean_absolute_difference_in_changes_between_members_as_percent_of_their_mean_size": 55.2}, "one-shot HSE06 against r²SCAN+rVV10": {"on_each_member's_sign": {"agree": 2, "disagree": 0}, "on_each_pair's_order": {"agree": 1, "disagree": 0}, "mean_difference": -28.7, "mean_absolute_difference_in_changes_between_members_as_percent_of_their_mean_size": 37.5}}}, {"quantity": "the film's gap, in eV", "methods_and_checks": ["Single points, in VASP unless another code is named, on r²SCAN+rVV10 structures that the learned potential PET-MAD searched, at 0 K with static nuclei. One-shot HSE06 is HSE06's energy and levels on r²SCAN+rVV10's orbitals, without self-consistency. The crystals' ionisation energies in HSE06, one-shot or self-consistent, against 9 from photoemission on oxides and GaN: 7% off on average (our mark is 10%), and 3 are too large in size; the changes between them are 71% off (mark 50%), and 24 of 27 go the right way. This missed our marks. A search with twice the effort, from another seed, found a lower form, by over 0.02 J/m², in 3 of 34 films with an ending or moved ions that keep their phase. The largest gain was 0.09 J/m², or 8% of their mean surface energy. The records give the forms so found, but a film with no such start may have missed as much. One-shot gaps are wider than self-consistent ones by 10% in TiO2, 32% in CeO2, and within 5% of them in our other compounds that had both."], "members": [{"member": "n = 1", "note": "Its peroxide takes another site than in the like films of HfO2 and ZrO2. The two nearly tie, but give other stresses and levels."}, {"member": "n = 3", "r²SCAN+rVV10": 2.74, "one-shot HSE06": 4.06}]}, {"quantity": "the crystal's ionisation energy through the film's faces, as their mean, in eV", "methods_and_checks": ["Single points, in VASP unless another code is named, on r²SCAN+rVV10 structures that the learned potential PET-MAD searched, at 0 K with static nuclei. One-shot HSE06 is HSE06's energy and levels on r²SCAN+rVV10's orbitals, without self-consistency. The crystals' ionisation energies in HSE06, one-shot or self-consistent, against 9 from photoemission on oxides and GaN: 7% off on average (our mark is 10%), and 3 are too large in size; the changes between them are 71% off (mark 50%), and 24 of 27 go the right way. This missed our marks. A search with twice the effort, from another seed, found a lower form, by over 0.02 J/m², in 3 of 34 films with an ending or moved ions that keep their phase. The largest gain was 0.09 J/m², or 8% of their mean surface energy. The records give the forms so found, but a film with no such start may have missed as much. One-shot gaps are wider than self-consistent ones by 10% in TiO2, 32% in CeO2, and within 5% of them in our other compounds that had both."], "members": [{"member": "n = 1", "note": "Its peroxide takes another site than in the like films of HfO2 and ZrO2. The two nearly tie, but give other stresses and levels."}, {"member": "n = 3", "r²SCAN+rVV10": 8.95, "one-shot HSE06": 9.7}]}, {"quantity": "the energy of the change from the bare film, against free O2 at 0 K, in eV for each (O added as a peroxide)", "methods_and_checks": ["Single points, in VASP unless another code is named, on r²SCAN+rVV10 structures that the learned potential PET-MAD searched, at 0 K with static nuclei. One-shot HSE06 is HSE06's energy and levels on r²SCAN+rVV10's orbitals, without self-consistency. It hasn't been checked against measurements. A search with twice the effort, from another seed, found a lower form, by over 0.02 J/m², in 3 of 34 films with an ending or moved ions that keep their phase. The largest gain was 0.09 J/m², or 8% of their mean surface energy. The records give the forms so found, but a film with no such start may have missed as much."], "members": [{"member": "n = 1", "note": "Its peroxide takes another site than in the like films of HfO2 and ZrO2. The two nearly tie, but give other stresses and levels.", "r²SCAN+rVV10": -0.031, "r²SCAN": 0.047, "PBEsol": -0.046, "LDA": -0.296, "one-shot HSE06": 0.136, "HSE06": 0.119}, {"member": "n = 3", "r²SCAN+rVV10": 0.409, "r²SCAN": 0.503, "PBEsol": 0.36, "LDA": 0.089, "one-shot HSE06": 0.622}], "agreement": {"margin": 0.03, "all methods": {"on_each_member's_sign": {"agree": 1, "disagree": 1}, "on_each_pair's_order": {"agree": 1, "disagree": 0}}, "r²SCAN against r²SCAN+rVV10": {"on_each_member's_sign": {"agree": 1, "disagree": 1}, "on_each_pair's_order": {"agree": 1, "disagree": 0}, "mean_difference": 0.086, "mean_absolute_difference_as_percent_of_the_mean_size": 39.1, "mean_absolute_difference_in_changes_between_members_as_percent_of_their_mean_size": 3.6}, "PBEsol against r²SCAN+rVV10": {"on_each_member's_sign": {"agree": 2, "disagree": 0}, "on_each_pair's_order": {"agree": 1, "disagree": 0}, "mean_difference": -0.032, "mean_absolute_difference_as_percent_of_the_mean_size": 14.5, "mean_absolute_difference_in_changes_between_members_as_percent_of_their_mean_size": 7.7}, "LDA against r²SCAN+rVV10": {"on_each_member's_sign": {"agree": 2, "disagree": 0}, "on_each_pair's_order": {"agree": 1, "disagree": 0}, "mean_difference": -0.292, "mean_absolute_difference_as_percent_of_the_mean_size": 133.0, "mean_absolute_difference_in_changes_between_members_as_percent_of_their_mean_size": 12.5}, "one-shot HSE06 against r²SCAN+rVV10": {"on_each_member's_sign": {"agree": 1, "disagree": 1}, "on_each_pair's_order": {"agree": 1, "disagree": 0}, "mean_difference": 0.19, "mean_absolute_difference_as_percent_of_the_mean_size": 86.4, "mean_absolute_difference_in_changes_between_members_as_percent_of_their_mean_size": 10.5}}}, {"quantity": "the mean surface stress, in N/m", "methods_and_checks": ["Single points, in VASP unless another code is named, on r²SCAN+rVV10 structures that the learned potential PET-MAD searched, at 0 K with static nuclei. One-shot HSE06 is HSE06's energy and levels on r²SCAN+rVV10's orbitals, without self-consistency. It hasn't been checked against measurements. A search with twice the effort, from another seed, found a lower form, by over 0.02 J/m², in 3 of 34 films with an ending or moved ions that keep their phase. The largest gain was 0.09 J/m², or 8% of their mean surface energy. The records give the forms so found, but a film with no such start may have missed as much."], "members": [{"member": "n = 1", "note": "Its peroxide takes another site than in the like films of HfO2 and ZrO2. The two nearly tie, but give other stresses and levels."}, {"member": "n = 3", "r²SCAN+rVV10": -1.55}]}, {"quantity": "the polar shift in the film's middle, as a percentage of the crystal's", "methods_and_checks": ["Single points, in VASP unless another code is named, on r²SCAN+rVV10 structures that the learned potential PET-MAD searched, at 0 K with static nuclei. One-shot HSE06 is HSE06's energy and levels on r²SCAN+rVV10's orbitals, without self-consistency. It hasn't been checked against measurements. A search with twice the effort, from another seed, found a lower form, by over 0.02 J/m², in 3 of 34 films with an ending or moved ions that keep their phase. The largest gain was 0.09 J/m², or 8% of their mean surface energy. The records give the forms so found, but a film with no such start may have missed as much."], "members": [{"member": "n = 1", "note": "Its peroxide takes another site than in the like films of HfO2 and ZrO2. The two nearly tie, but give other stresses and levels.", "r²SCAN+rVV10": 91.0}, {"member": "n = 3", "r²SCAN+rVV10": 98.0}]}]}